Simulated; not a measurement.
{"formula": "Nb", "space_group": "Im-3m", "property": "optical response and colour of a metal", "method": {"name": "r²SCAN", "program": "dft", "known_error": "In our tests on 21 metals, its reflectance near 633 nm missed the measured one by 4 percentage points in the median, but by 19 to 28 in copper, TiN and AuAl₂, and in an earlier test by 38 in VN."}, "notes": ["The spectrum is that of independent particles, without local fields or spin–orbit coupling. The free electrons' damping isn't calculated, but taken as 0.1 eV. The transitions between bands are smeared by 0.1 eV, and their lifetimes, which would smooth peaks and dips, are left out.", "A reflectance is a flat surface's at normal incidence, and the colour is that of its mirror reflection in daylight. They and ε are means over polarisations. The film is free-standing and has that mean ε, and the sunlight is AM1.5G. The sphere is far smaller than the wavelength, and a value for a range is a mean over photon energy. The dip is the lowest clear local minimum from 390 to 750 nm, and its place is only rough.", "The lowest plasmon is taken as the first energy at which ε₁ rises through zero with an ε₂ under 2, or under 5 if that zero is sharp. The strongest peak of energy loss can lie far higher. Over 8 eV ε₁ often grazes zero, so the plasmon can be many eV wide, and another zero could have counted. Its energy hasn't been tested against measurement."], "structure": {"cell": {"a": 3.302}, "sites": [["Nb", "2a", 0, 0, 0]], "relaxed_in": "r²SCAN", "starting_structure": "a calculated one from the Open Quantum Materials Database"}, "values": {"unscreened_plasma_energy_of_free_electrons_eV": 9.25, "lowest_plasmon_eV": 10.65, "interband_onset_eV": null, "reflectance_percent": {"450 nm": 59, "550 nm": 54, "633 nm": 54, "650 nm": 55}, "permittivity_at_633_nm": {"ε1": -1.7, "ε2": 18}, "dip_in_reflectance": {"wavelength_nm": 550, "reflectance_percent": 54}, "interband_ε2": {"0.5 eV": 4.0, "0.75 eV": 4.2, "1 eV": 6.9, "1.25 eV": 11, "1.5 eV": 14, "2 eV": 18, "3 eV": 19, "5 eV": 21}, "plasmonic_quality_−ε1/ε2_at_633_nm": 0.09, "colour_CIELAB": {"L*": 78, "a*": 2, "b*": -3, "C*": 4}, "sunlight_absorbed_by_an_opaque_piece_percent": 31, "daylight_through_a_10_nm_film_percent": 22, "absorption_of_a_small_sphere_in_water_um2_per_um3": {"400 to 700 nm": 13, "700 to 1350 nm": 4.6}, "mean_interband_ε2_from_800_to_2500_nm": 7.9}, "measured": ["The measured plasma energy is 10 eV, by far-infrared transmission, on a film (Perkowitz et al., Physical Review B, 1985).", "Measured: plasma energy 7.91 eV (from infrared Drude fit, optical)."], "ground_state": {"method": "r²SCAN", "program": "dft", "energy_above_hull_meV_per_atom": 0, "magnetic_order": "none"}, "notes_on_the_results": {"notes": ["The mean ε₁ first rises through zero at 2.15 eV, but with an ε₂ of 20 that is too damped to count as a plasmon. The lowest zero that is sharp, or has little loss, is the plasmon at 10.65 eV.", "Up to 8 eV, the mean ε₂ of the transitions between bands has local peaks of 23 at 2.6 eV and 31 at 4.7 eV. It is already over 1 at 0.3 eV, the lowest energy that is looked at, so no onset is given. A clear window, in which it stays under 1 just above the plasmon, is looked for only where the plasmon lies under 5 eV.", "Between 0.5 and 5 eV, a small sphere of it in water absorbs with its most prominent peak at 4.08 eV, where its cross-section for each volume is 27 μm² per μm³ and ε is 1.2 + 15i. The sphere's plasmon needs ε₁ near −3.5 and a small ε₂.", "The remaining notes are on the crystal's structure and ground state.", "The crystal's relaxation began in space group R-3m with 1 atom in the primitive cell, and ended within 0.03 Å of the higher symmetry of space group Im-3m."]}, "run_times": {"this_property": ["r²SCAN single point with independent-particle optics (1 atom, 15×15×15 k-mesh, 19 bands, k·p interpolation between the k-points): 27 s on 4 vCPUs (Intel Xeon)."]}}